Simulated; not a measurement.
{"formula": "AgBiSCl2", "space_group": "Cmcm", "property": "spin–orbit splittings at the band edges", "method": {"name": "r²SCAN with spin–orbit coupling", "program": "dft", "known_error": "In our tests on 11 semiconductors with no atom heavier than tellurium, r²SCAN's split-off energies were typically 5% under the measured ones (in Carrier and Wei, arXiv:cond-mat/0403409), while its gaps are usually too narrow, and its spin splittings have had only one test against measurement (Sakano et al., arXiv:1205.3005)."}, "notes": ["The bands, and so the gap, were made self-consistent with spin–orbit coupling, with no atom moved.", "The crystal has an inversion, which with time reversal keeps every level twofold, so no band's spins are split.", "Coordinates of k are in the reciprocal axes of the conventional cell.", "The remaining notes are on the crystal's structure and ground state.", "r²SCAN puts Cu's and Ag's filled d levels too high, so such a compound's gap is typically 1 to 2 eV too narrow, and can close.", "With spin–orbit coupling a gap in r²SCAN is usually too narrow, so it needn't be nearer the real one than the gap without."], "structure": {"cell": {"a": 4.022, "b": 13.846, "c": 8.741}, "sites": [["Ag", "4a", 0, 0, 0], ["Bi", "4c", 0, 0.2911, 0.25], ["S", "4c", 0, 0.9186, 0.25], ["Cl", "8f", 0, 0.3427, 0.5614]], "relaxed_in": "r²SCAN", "starting_structure": "a measured one from the Crystallography Open Database"}, "values": {"r²SCAN_gap_without_the_coupling_eV": 1.32, "r²SCAN_gap_with_the_coupling_eV": 0.93, "valence_top_at": "zone-boundary point k = (0, 1, 0)", "conduction_bottom_at": "zone-boundary point k = (0, 1, 0)", "valence_spin_splitting_meV": 0, "valence_spin_splitting_coefficient_α_eV_Å": 0, "conduction_spin_splitting_meV": 0, "conduction_spin_splitting_coefficient_α_eV_Å": 0}, "ground_state": {"method": "r²SCAN", "program": "dft", "energy_above_hull_meV_per_atom": 0, "magnetic_order": "none"}, "notes_on_the_results": {"notes": ["Without the coupling, neither edge is a threefold level that lies clear of the other bands, so no split-off energy is given."]}, "run_times": {"this_property": ["r²SCAN+SOC single point with band energies (10 atoms, 40 k-points, with a search for the band edges over many further k-points): 13 s on 16 vCPUs (AMD EPYC)."]}}